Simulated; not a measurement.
{"material": "amorphous SiO₂/largely crystalline HfO₂ with an oxide layer of 75% Pr and 25% Sr", "family": "dipole layers between amorphous silica and largely crystalline hafnia", "design": {"dopant": "Sr", "codopant": "Pr", "share": 75}, "added_cations_1e14_per_cm2": {"Pr": 5.44, "Sr": 1.81}, "method": "Learned potentials made this structure. NEP89 quenched the two films, and PET-MAD relaxed them, and then, with every mass set to 25 u, melted the middle of the stack at 5000 K, held it at 3200 K for 4.5 ps, cooled it to 1400 K in 9 ps and then to 100 K, and relaxed it. r²SCAN in our DFT code at 500 eV (PAW, Γ point, dipole correction) then relaxed it for up to 12 steps, towards 0.12 eV/Å. Atoms tagged 0 stayed where the potentials put them, and those tagged 2 moved as one body. The undoped stacks' and crystalline oxides' values were calculated beforehand in our DFT code, with the same PAW files. A threshold shift is the vacuum step of a blank, which is the same stack with a layer of HfO₂, less this stack's. The learned potential is poor for open 4f shells, so it melted La in place of Pr, and only the DFT relaxation tells the two apart. There Pr is trivalent, with its 4f electrons held in the core, so their levels are left out of the gap.", "check_against_measurements": "This method missed its check: for six elements, differences between mean shifts were 0.32 V off, where 0.25 was allowed and predicting no change gives 0.44. That supports a large change's direction, and not its size. The other quantities are unchecked. No measured shift was compared for Pr. Measured with Sr alone, in other stacks: the most negative of five caps of unknown dose (Kirsch et al., Applied Physics Letters, 2008), whose shifts were 0.25 to 0.6 V in size (Sivasubramani et al., VLSI Symposium 2007).", "limits": "There is no silicon channel, gate metal or fixed charge, and the layer was put at the interface by hand. The potentials have no explicit long-range electrostatics. PET-MAD's energies favour large dipoles more than r²SCAN's do, so it probably exaggerates differences between layers. The slab's free faces can set its gap. The melt's height is fixed by an assumed volume for each oxide, which the added thickness mostly repeats.", "note": "This is one small glass. Its step scatters from glass to glass by 0.6 to 1.2 V, depending on the layer, so only the mean of many is a prediction. A state's shares are as our DFT code divides it among the atoms, and another division would give other shares.", "caution": "Some of these results are doubtful; see the notes after them.", "zero_of_the_shifts": "The blank only adds HfO₂ to HfO₂, which should shift nothing, yet its vacuum step lies 0.26 ± 0.05 V from that of the stack with no layer, for an unknown cause. So the zero of these shifts is unsure by about that much, and those from the blank were mostly more negative than the measured ones.", "threshold_shift_of_all_cells_V": {"mean": -0.801, "standard_error": 0.067, "cells": 128, "mean_from_the_stack_with_no_layer": -0.536}, "r2SCAN": {"vacuum_step_hafnia_less_silica_eV": -0.958, "slab_gap_eV": 3.43, "highest_filled_state_shares": {"O": 0.94, "Si": 0.06, "Hf": 0.0, "Sr": 0.0, "Pr": 0.0}, "lowest_empty_state_shares": {"O": 0.4, "Si": 0.0, "Hf": 0.59, "Sr": 0.0, "Pr": 0.0}, "threshold_shift_V": -0.049, "largest_force_left_eV_per_angstrom": 0.061, "dopants": {"Pr": {"effective_coordination_number": 6.05, "oxygen_bond_angstrom": 2.469, "share_of_its_oxygens_on_Si": 0.46, "share_of_its_oxygens_on_Hf": 0.58}, "Sr": {"effective_coordination_number": 5.57, "oxygen_bond_angstrom": 2.505, "share_of_its_oxygens_on_Si": 0.77, "share_of_its_oxygens_on_Hf": 0.23}}, "Si_O_Si_bridges": 41, "oxygens_on_one_Si": 13, "O_O_bonds": 0}, "structure_from_the_learned_potentials": {"cell_angstrom": [10.5, 10.5, 29.0], "elements": "O Si O Si O O O O O O Si O Si O O O O Si O Si O O O Si O O Si O O O O Si Si Si O O Si O Si O O O O O O O Si Si Si O Si O Si Si O Si O O O O Si O Si Si O O O O O O Si O O Hf O O Hf Hf Hf Hf O Hf O O Hf O Hf Hf Hf Hf O Hf O O O Hf O O Hf Hf O O O O O O O O O O O Hf Hf O O O O O Hf O Hf Hf O Hf Hf O O O Hf O O O O O O O Hf O O O O O O O Sr Pr O O O O O Pr Pr Pr O Pr Sr O Pr O O O O", "tags": "0111001110100100101001000110011000001110001100011101000001111011111110112112122221121222211112211221122221221212112122212112111222211211111212111111111111111111111", "positions_angstrom": [[3.092, 1.121, 7.425], [6.387, 9.185, 11.012], [5.217, 5.875, 9.748], [4.059, 10.257, 12.457], [2.183, 6.984, 5.634], [3.866, 6.94, 7.675], [1.574, 1.964, 9.627], [1.816, 9.814, 8.898], [4.025, 0.97, 13.508], [9.058, 6.115, 8.343], [1.384, 9.003, 11.931], [5.565, 9.463, 7.267], [1.804, 0.98, 8.391], [9.936, 8.622, 9.078], [3.583, 2.873, 5.611], [0.832, 9.074, 6.273], [0.004, 4.057, 9.286], [8.568, 6.41, 6.833], [9.622, 2.147, 10.764], [7.041, 9.083, 7.828], [3.903, 4.361, 7.908], [5.057, 10.119, 11.188], [1.005, 6.893, 7.946], [4.42, 4.039, 6.394], [9.868, 6.897, 5.943], [6.134, 7.646, 11.413], [8.51, 1.898, 13.987], [9.535, 0.22, 5.264], [8.294, 2.97, 7.894], [10.383, 9.439, 11.971], [2.473, 10.212, 11.894], [8.001, 0.454, 5.797], [0.483, 0.132, 5.999], [3.167, 1.306, 5.82], [6.786, 10.088, 5.059], [8.024, 4.979, 6.21], [2.346, 6.389, 11.098], [5.864, 5.159, 12.291], [8.022, 2.68, 10.999], [7.524, 7.674, 7.075], [7.779, 2.079, 5.619], [0.487, 0.898, 7.446], [6.922, 9.119, 9.438], [7.923, 2.743, 12.678], [7.997, 10.326, 7.326], [5.934, 3.531, 6.601], [3.774, 6.914, 6.03], [8.947, 4.416, 8.887], [0.48, 2.93, 10.369], [2.821, 9.511, 15.249], [7.532, 3.424, 6.542], [3.758, 6.658, 11.79], [3.947, 5.738, 8.781], [5.308, 9.598, 5.67], [4.627, 8.132, 5.319], [0.841, 7.464, 6.422], [4.285, 0.281, 5.252], [7.126, 1.594, 10.365], [1.598, 7.895, 17.309], [7.602, 9.663, 11.935], [3.105, 8.288, 14.19], [4.343, 5.45, 5.566], [0.953, 8.356, 8.958], [5.304, 6.282, 11.341], [8.099, 4.192, 10.277], [9.827, 4.856, 13.499], [2.612, 5.637, 9.713], [1.65, 7.889, 10.595], [1.081, 3.318, 11.817], [1.712, 0.873, 5.188], [0.781, 4.483, 12.978], [5.298, 3.255, 15.134], [3.837, 3.261, 21.934], [0.073, 9.199, 17.838], [0.022, 2.411, 18.534], [9.038, 8.507, 23.889], [1.526, 6.196, 18.771], [10.335, 3.256, 23.517], [2.423, 8.508, 22.416], [5.087, 3.256, 23.518], [6.558, 10.256, 22.126], [7.127, 10.348, 19.556], [3.69, 10.295, 17.715], [9.087, 6.756, 21.931], [3.584, 8.394, 16.885], [9.038, 1.509, 23.888], [10.334, 6.756, 23.516], [10.336, 10.255, 23.517], [7.672, 1.506, 22.413], [1.669, 1.44, 17.992], [2.835, 1.815, 19.816], [4.546, 2.899, 19.913], [5.292, 1.08, 20.007], [9.087, 10.255, 21.931], [3.789, 8.509, 23.892], [6.583, 4.78, 18.249], [6.165, 5.607, 16.453], [3.788, 5.013, 23.893], [2.422, 5.01, 22.417], [4.388, 6.905, 19.972], [3.743, 6.691, 18.087], [0.979, 5.007, 23.939], [3.788, 1.51, 23.891], [9.038, 5.008, 23.889], [1.31, 6.758, 22.128], [7.767, 8.435, 20.32], [9.088, 3.257, 21.93], [6.231, 8.506, 23.937], [10.485, 7.646, 19.191], [6.56, 3.256, 22.128], [2.666, 5.366, 20.218], [5.086, 10.256, 23.518], [3.635, 10.131, 19.727], [8.989, 10.172, 18.684], [6.23, 1.506, 23.939], [1.463, 10.242, 19.0], [1.309, 3.257, 22.129], [1.309, 10.258, 22.129], [7.673, 5.006, 22.413], [8.096, 3.505, 18.051], [2.422, 1.508, 22.417], [8.868, 6.758, 19.85], [6.675, 0.502, 17.708], [7.672, 8.507, 22.414], [7.214, 7.555, 16.414], [5.227, 8.805, 19.586], [8.974, 8.715, 16.383], [3.837, 10.258, 21.933], [5.086, 6.756, 23.517], [6.558, 6.756, 22.126], [3.838, 6.759, 21.933], [10.314, 5.125, 19.498], [7.928, 1.641, 20.27], [0.98, 8.507, 23.941], [2.794, 8.323, 20.289], [5.026, 3.341, 18.024], [9.219, 3.36, 19.77], [7.87, 4.931, 20.274], [1.618, 4.958, 17.27], [0.98, 1.506, 23.941], [7.536, 0.728, 14.632], [6.23, 5.005, 23.939], [7.79, 6.546, 18.139], [1.765, 8.12, 13.251], [10.193, 4.788, 15.891], [8.803, 9.196, 13.783], [9.922, 1.117, 13.804], [7.737, 7.04, 14.6], [4.311, 8.852, 13.264], [3.455, 7.043, 15.15], [5.346, 5.08, 19.863], [8.672, 1.296, 16.994], [1.75, 1.368, 14.392], [6.992, 4.73, 14.141], [1.317, 5.764, 12.107], [5.123, 1.12, 15.906], [8.982, 10.494, 9.974], [8.606, 3.018, 15.182], [3.65, 4.587, 16.052], [2.751, 2.136, 16.358], [1.655, 3.954, 14.271], [5.57, 8.612, 16.37], [0.498, 0.434, 16.62]]}, "structure_after_r2SCAN": {"cell_angstrom": [10.5, 10.5, 29.0], "elements": "O Si O Si O O O O O O Si O Si O O O O Si O Si O O O Si O O Si O O O O Si Si Si O O Si O Si O O O O O O O Si Si Si O Si O Si Si O Si O O O O Si O Si Si O O O O O O Si O O Hf O O Hf Hf Hf Hf O Hf O O Hf O Hf Hf Hf Hf O Hf O O O Hf O O Hf Hf O O O O O O O O O O O Hf Hf O O O O O Hf O Hf Hf O Hf Hf O O O Hf O O O O O O O Hf O O O O O O O Sr Pr O O O O O Pr Pr Pr O Pr Sr O Pr O O O O", "tags": "0111001110100100101001000110011000001110001100011101000001111011111110112112122221121222211112211221122221221212112122212112111222211211111212111111111111111111111", "positions_angstrom": [[3.092, 1.121, 7.425], [6.475, 9.263, 10.975], [5.232, 5.9, 9.724], [4.172, 10.457, 12.27], [2.183, 6.984, 5.634], [3.866, 6.94, 7.675], [1.58, 1.997, 9.605], [1.812, 9.836, 8.88], [4.17, 1.194, 13.292], [9.058, 6.115, 8.343], [1.494, 9.211, 11.746], [5.565, 9.463, 7.267], [1.804, 0.98, 8.391], [9.919, 8.654, 8.994], [3.583, 2.873, 5.611], [0.832, 9.074, 6.273], [0.032, 4.09, 9.179], [8.568, 6.41, 6.833], [9.634, 2.236, 10.694], [7.041, 9.083, 7.828], [3.903, 4.361, 7.908], [5.177, 10.247, 11.027], [1.005, 6.893, 7.946], [4.42, 4.039, 6.394], [9.868, 6.897, 5.943], [6.183, 7.733, 11.35], [8.682, 2.149, 13.855], [9.535, 0.22, 5.264], [8.294, 2.97, 7.894], [10.514, 9.696, 11.739], [2.602, 10.393, 11.683], [8.001, 0.454, 5.797], [0.483, 0.132, 5.999], [3.167, 1.306, 5.82], [6.786, 10.088, 5.059], [8.024, 4.979, 6.21], [2.388, 6.502, 11.054], [5.893, 5.291, 12.288], [8.035, 2.778, 10.931], [7.524, 7.674, 7.075], [7.779, 2.079, 5.619], [0.487, 0.898, 7.446], [7.0, 9.147, 9.413], [8.004, 2.955, 12.583], [7.997, 10.326, 7.326], [5.934, 3.531, 6.601], [3.774, 6.914, 6.03], [8.966, 4.447, 8.846], [0.494, 3.004, 10.306], [2.878, 9.821, 15.009], [7.532, 3.424, 6.542], [3.799, 6.806, 11.717], [3.947, 5.738, 8.781], [5.308, 9.598, 5.67], [4.627, 8.132, 5.319], [0.841, 7.464, 6.422], [4.285, 0.281, 5.252], [7.14, 1.69, 10.309], [1.816, 8.329, 17.109], [7.694, 9.77, 11.857], [3.166, 8.542, 14.017], [4.343, 5.45, 5.566], [0.936, 8.375, 8.924], [5.342, 6.377, 11.301], [8.12, 4.288, 10.227], [9.862, 5.096, 13.446], [2.619, 5.659, 9.716], [1.692, 7.975, 10.506], [1.067, 3.498, 11.729], [1.712, 0.873, 5.188], [0.79, 4.657, 12.906], [5.667, 3.571, 14.962], [4.102, 3.821, 21.672], [0.294, 9.676, 17.602], [0.206, 2.971, 18.172], [9.302, 9.067, 23.627], [1.778, 6.666, 18.516], [10.599, 3.816, 23.255], [2.688, 9.069, 22.154], [5.351, 3.817, 23.256], [6.823, 10.817, 21.864], [7.331, 10.843, 19.332], [3.931, 10.712, 17.439], [9.352, 7.316, 21.669], [3.786, 8.824, 16.646], [9.302, 2.069, 23.626], [10.599, 7.316, 23.254], [10.6, 10.816, 23.256], [7.936, 2.067, 22.151], [1.874, 1.965, 17.718], [3.041, 2.365, 19.527], [4.731, 3.481, 19.657], [5.511, 1.679, 19.756], [9.351, 10.816, 21.669], [4.053, 9.07, 23.63], [6.8, 5.31, 18.016], [6.41, 6.055, 16.175], [4.053, 5.573, 23.631], [2.687, 5.57, 22.155], [4.675, 7.474, 19.735], [4.032, 7.199, 17.874], [1.244, 5.567, 23.677], [4.053, 2.07, 23.629], [9.303, 5.568, 23.627], [1.574, 7.319, 21.866], [8.005, 8.955, 20.083], [9.353, 3.817, 21.668], [6.496, 9.066, 23.675], [10.732, 8.166, 18.984], [6.824, 3.816, 21.866], [2.92, 5.891, 19.989], [5.35, 10.816, 23.256], [3.883, 10.69, 19.449], [9.214, 10.611, 18.469], [6.495, 2.066, 23.677], [1.692, 10.773, 18.719], [1.574, 3.817, 21.867], [1.574, 10.819, 21.867], [7.937, 5.567, 22.151], [8.301, 4.024, 17.779], [2.686, 2.068, 22.155], [9.095, 7.302, 19.584], [6.852, 0.936, 17.499], [7.936, 9.067, 22.152], [7.399, 8.005, 16.134], [5.509, 9.383, 19.372], [9.199, 9.134, 16.153], [4.102, 10.818, 21.671], [5.35, 7.316, 23.255], [6.823, 7.316, 21.864], [4.103, 7.32, 21.671], [10.522, 5.644, 19.125], [8.195, 2.182, 19.982], [1.245, 9.067, 23.679], [3.075, 8.887, 20.028], [5.177, 3.976, 17.786], [9.43, 3.884, 19.499], [8.13, 5.458, 20.013], [1.974, 5.349, 17.093], [1.245, 2.066, 23.679], [7.729, 0.989, 14.532], [6.495, 5.566, 23.677], [7.916, 7.106, 17.932], [1.814, 8.358, 13.101], [10.457, 4.938, 15.928], [9.059, 9.505, 13.631], [10.088, 1.385, 13.604], [7.963, 7.449, 14.355], [4.38, 9.056, 13.087], [3.568, 7.339, 14.997], [5.61, 5.642, 19.67], [8.851, 1.755, 16.841], [1.914, 1.638, 14.224], [7.334, 5.069, 13.975], [1.361, 5.945, 12.095], [5.373, 1.41, 15.592], [9.017, 10.612, 9.819], [8.818, 3.286, 15.015], [3.968, 4.926, 15.818], [3.029, 2.524, 16.107], [1.689, 4.113, 14.163], [5.749, 9.06, 16.03], [0.692, 0.936, 16.36]]}, "notes_on_the_results": {"known_limit": "Where our DFT code holds a lanthanide's 4f shell in the core, it uses pslibrary's PAW files with an added f projector. That projector was set by agreement with VASP, so a repeat in VASP isn't wholly independent. "}, "run_times": ["melt and quench of 2 cells with the learned potential PET-MAD, 64 runs (163 atoms): 2,326 to 5,967 s each on 4 vCPUs (AMD EPYC, Intel Xeon).", "r²SCAN relaxation in our DFT code, 128 runs (163 atoms): 181 to 1,067 s each on 16 vCPUs (AMD EPYC, Intel Xeon).", "HSE06 single point in our DFT code, 4 runs (163 atoms): 485 to 1,467 s each on 16 vCPUs (AMD EPYC, Intel Xeon)."]}